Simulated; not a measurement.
{"formula": "Rb2Y2PaS6", "space_group": "C2/m", "property": "refractive index and optical absorption", "method": {"name": "r²SCAN+rVV10 by independent particles, moved to HSE06's gap, without excitons, local fields, phonons or spin–orbit coupling", "program": "dft", "known_error": "We have no test on magnets, and in our tests on 54 other crystals with direct gaps over 1.2 eV, it missed the refractive index measured below the gap by 3% on average."}, "notes": ["Spin–orbit coupling, which is left out, splits a partly filled f shell, and may change the gap and this spectrum markedly.", "The onsets share the error of HSE06's gap. We have no test on such magnets, and in our tests on four magnetic dioxides of actinides HSE06 missed the measured gap by 0.3 eV on average.", "Coordinates of k are in the reciprocal axes of the conventional cell.", "The remaining notes are on the crystal's structure and ground state.", "Few compounds of Pa have been made, so a missing competing phase is likelier than usual.", "A partly filled 5f shell has several states in r²SCAN, and a calculation can end in one that is up to 0.1 eV per atom above the lowest, with another gap and another ranking of the magnetic orders.", "r²SCAN puts the filled 5f levels of protactinium too high and the empty ones too low, so the real gap may be much wider than r²SCAN's.", "With spin–orbit coupling a gap in r²SCAN+rVV10 is usually too narrow, so it needn't be nearer the real one than the gap without.", "r²SCAN+rVV10 can choose the wrong magnetic order, or give one to a crystal that really has none."], "caution": "Some of these results are doubtful; see the notes after them.", "values": {"refractive_index_at_long_wavelengths": 2.09, "electronic_permittivity": 4.38, "refractive_index_at_589_nm": 2.4, "refractive_index_at_589_nm_by_polarisation": {"perpendicular to the ab plane": 2.06, "along b": 2.55, "along a": 2.56}, "birefringence_at_long_wavelengths": 0.163, "birefringence_at_589_nm": 0.496, "abbe_number": null, "onset_of_direct_absorption_at_1_per_μm_eV": 2.02, "onset_above_band_gap_eV": 0.03, "onset_of_direct_absorption_at_10_per_μm_eV": 2.2, "direct_absorption_at_589_nm_per_μm": 3.9, "efficiency_of_an_ideal_solar_cell_0.5_μm_thick_by_direct_absorption_percent": 18.3}, "structure": {"cell": {"a": 6.972, "b": 12.074, "c": 8.094, "beta": 106.84}, "sites": [["Rb", "4g", 0, 0.1681, 0], ["Y", "4h", 0, 0.3338, 0.5], ["Pa", "2c", 0, 0, 0.5], ["S", "4i", 0.267, 0, 0.3101], ["S", "8j", 0.2289, 0.1665, 0.6896]], "relaxed_in": "r²SCAN+rVV10", "starting_structure": "a calculated one from the Alexandria database"}, "ground_state": {"method": "r²SCAN+rVV10", "program": "dft", "energy_above_hull_meV_per_atom": 12, "magnetic_order": "ferromagnetic", "kind_of_order_is_decided_in_this_method": false}, "notes_on_the_results": {"notes": ["Every transition is moved up by 1.29 eV, which makes the least direct gap 1.99 eV, as in HSE06. That is also its band gap.", "The transition across r²SCAN+rVV10's least direct gap, at the zone-boundary point k = (0, 1, 0), is weak: its Kane energy 2|p|²/m is 0.04 eV, as a mean over polarisations. The first transition at that point whose mean Kane energy is 1 eV or more lies 2.72 eV higher.", "Some polarisation reaches 1 per μm at 2.00 eV, but from 3.36 to 3.66 eV none does, and only at 4.58 eV do they all. The first polarisation lies along a and the last along b, 90° apart. In between, the strongest absorption falls back to 0.18 per μm, at 3.49 eV.", "Up to 9 eV, the mean ε₂, smoothed by 0.1 eV, has peaks of 1.2 at 2.2 eV, 6.0 at 5.1 eV and 6.8 at 8.3 eV.", "Light of 589 nm lies above the direct gap, so the index there is the real part of a complex one, which we haven't tested and which can change fast with the wavelength. The mean index doesn't rise from 656 nm to 486, where it is 2.23 and 2.11, so it has no Abbe number.", "Sunlight (AM1.5G) offers 14.8 mA/cm² above the band gap of 1.99 eV, of which a film 500 nm thick on a mirror, with no reflection at its front, absorbs 11.8. With only the radiative loss of a perfect absorber with that gap, a film's efficiency would be 18.3%. That is as uncertain as the absorption near the edge.", "The shift exceeds the gap that it corrects, so the strength of the absorption near the edge is uncertain. Where that absorption is strong, the index is uncertain too, even at long wavelengths. In a magnet one shift for all transitions is crude, and those within an ion's own shell, which colour many such crystals, are missing. With Pa, spin–orbit coupling could lower the edge by anything from almost nothing to about 1.2 eV, and no value from this spectrum is corrected for that. If p, d or f levels of Pa form a band edge, spin–orbit coupling mixes them, which can brighten a weak or forbidden transition, though not one that parity forbids, and can shrink the spread between polarisations. r²SCAN+rVV10 misplaces the f levels of Pa, so the transitions from or to them are unreliable.", "A weaker band lies below the main absorption, and the onset at 1 per μm may be either's.", "The remaining notes are on the crystal's structure and ground state.", "The ground state's moments on protactinium are the spins alone, without the orbital moments that spin–orbit coupling brings. The real moments on protactinium, and their order, may be quite different, or they may vanish.", "The magnetic order is undecided, since the lowest states are too close to rank with confidence."]}, "run_times": {"this_property": ["HSE06 single point with band energies, 2 runs (11 atoms, 3×3×3 k-mesh, bands at 5 k-points, spin-polarised): 2.1 to 2.8 min each on 16 vCPUs.", "PBEsol+U single point, 3 runs (11 atoms, 12 k-points, spin-polarised): 11 to 39 s each on 4 vCPUs (Intel Xeon), summing to 75 s.", "PBEsol+U search for the lowest filling of the orbitals (11 atoms, 12 k-points, spin-polarised, light settings): 20 s on 4 vCPUs (Intel Xeon).", "r²SCAN+rVV10 single point with independent-particle optics, 2 runs (11 atoms, 108 k-points, spin-polarised): 58 s (1 k-point for the optics, 40 empty bands) and 9.2 min (80 empty bands, k·p interpolation between the k-points) on 16 vCPUs (Intel Xeon).", "Together these used 4.2 vCPU-hours."]}}